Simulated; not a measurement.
{"material": "amorphous Si₅₀H₄₀N₁₀ at 1.798 g/cm³", "nominal_atomic_percent": {"H": 40.0, "N": 10.0, "Si": 50.0}, "how_its_cells_were_made": "Learned potentials (NEPs) cooled 6 melts of about 140 atoms (starting temperature 2600 to 3000 K) at 5.8 to 24 K/ps, at the stated density. Of several coolings of each, the amorphous one of lowest energy was annealed by the learned potential PET-MAD. The amorphous ones were 5 from NEP89 and 1 from the NEP fitted to PBEsol. VASP, in r²SCAN+rVV10 without spin, then relaxed each glass's atoms at 0 K. Springs hindered gas molecules from forming while it was hot. The density is an input. So fast a quench leaves far more dangling bonds than a real film has, and the composition may really crystallise or unmix.", "caution": "Some of these results are doubtful; see the notes after them.", "cell": "Number 3 of 6. One cell's values scatter about the glass's.", "atoms_in_the_cell": {"H": 56, "N": 14, "Si": 70}, "structure": {"method": "A learned potential's quench, last relaxed in r²SCAN+rVV10 by our DFT code.", "cubic_cell_side_angstrom": 12.701, "positions_angstrom": {"H": [[0.87, 2.43, 4.88], [5.47, 0.45, 12.08], [3.09, 6.75, 9.05], [3.7, 12.61, 0.92], [4.28, 3.36, 5.21], [11.67, 5.33, 0.96], [3.54, 2.33, 7.22], [1.64, 11.07, 12.13], [11.21, 3.52, 4.28], [0.64, 6.65, 0.12], [11.78, 6.02, 10.93], [4.66, 0.79, 9.2], [5.82, 3.0, 0.14], [12.65, 11.72, 10.74], [0.13, 1.8, 6.49], [12.43, 12.58, 5.23], [2.1, 12.42, 9.16], [3.15, 1.24, 3.79], [1.01, 5.94, 2.01], [4.59, 2.86, 1.81], [5.92, 12.69, 5.67], [10.91, 11.81, 3.56], [1.64, 1.98, 1.6], [12.63, 0.51, 0.7], [9.33, 10.25, 4.25], [2.17, 7.37, 11.13], [0.55, 11.12, 1.58], [11.02, 8.46, 0.32], [0.65, 3.96, 3.11], [11.83, 1.34, 3.41], [10.21, 4.72, 10.97], [3.21, 0.15, 11.27], [3.29, 10.88, 7.74], [0.42, 10.64, 6.05], [2.32, 10.09, 9.8], [4.05, 4.79, 7.92], [1.7, 7.44, 2.08], [2.16, 12.65, 5.57], [3.33, 2.59, 12.5], [4.67, 5.7, 10.11], [10.6, 0.66, 1.72], [2.24, 9.06, 3.97], [10.14, 7.98, 5.13], [11.55, 4.65, 8.58], [11.51, 8.91, 2.06], [5.75, 1.8, 7.33], [3.33, 5.2, 11.81], [12.05, 2.75, 1.36], [1.57, 9.08, 0.79], [0.51, 8.61, 5.32], [2.35, 11.7, 3.36], [3.32, 1.84, 9.95], [2.71, 4.36, 1.43], [2.08, 2.04, 6.47], [11.39, 9.41, 3.62], [3.56, 9.21, 12.13]], "N": [[2.54, 2.23, 7.34], [0.07, 6.83, 7.74], [2.88, 2.76, 9.97], [11.92, 8.84, 2.97], [2.5, 6.37, 6.54], [0.25, 2.26, 9.03], [1.52, 4.68, 8.53], [0.29, 7.64, 5.13], [1.12, 6.77, 2.56], [2.36, 4.88, 11.72], [0.81, 2.43, 11.84], [11.35, 6.02, 3.5], [0.24, 4.95, 5.51], [12.7, 5.91, 10.51]], "Si": [[0.81, 6.44, 6.22], [11.14, 8.67, 10.05], [9.03, 12.16, 7.2], [10.32, 3.22, 11.0], [6.64, 8.28, 4.49], [0.04, 5.49, 8.85], [2.12, 11.02, 8.65], [9.95, 2.7, 7.22], [6.41, 11.31, 2.95], [8.2, 9.73, 3.43], [6.09, 9.68, 1.23], [0.81, 10.29, 0.38], [5.08, 9.55, 5.77], [6.6, 6.89, 7.69], [4.22, 12.36, 12.25], [11.23, 12.17, 8.17], [11.92, 8.36, 7.9], [6.29, 9.5, 10.37], [0.42, 1.91, 0.76], [3.43, 4.24, 4.36], [1.8, 2.98, 8.67], [9.93, 8.29, 6.57], [3.66, 6.36, 5.24], [8.76, 6.9, 1.48], [11.39, 12.51, 10.53], [9.21, 9.63, 9.26], [3.02, 12.57, 4.36], [12.5, 7.33, 3.51], [8.91, 6.57, 7.73], [7.0, 3.56, 12.13], [4.75, 10.1, 12.02], [7.57, 5.38, 2.82], [2.36, 3.17, 11.55], [6.07, 5.71, 9.58], [10.6, 5.54, 2.0], [1.16, 3.84, 4.51], [5.91, 1.49, 8.78], [8.87, 2.5, 9.3], [9.44, 1.09, 5.54], [9.82, 11.38, 12.08], [7.93, 0.3, 9.12], [8.17, 2.36, 3.94], [9.36, 0.39, 0.94], [9.11, 3.71, 2.18], [7.14, 5.88, 0.08], [6.23, 9.2, 7.88], [3.56, 8.46, 4.29], [11.44, 9.63, 12.18], [9.01, 2.58, 0.13], [7.15, 7.3, 10.93], [7.71, 0.45, 2.62], [8.44, 9.24, 1.15], [9.26, 7.28, 9.94], [7.54, 4.51, 4.99], [6.02, 6.24, 5.61], [11.33, 4.91, 4.83], [2.86, 5.67, 8.07], [5.52, 5.9, 1.79], [12.0, 1.67, 7.7], [3.99, 4.18, 2.14], [8.04, 11.11, 10.6], [8.39, 9.92, 7.11], [9.51, 4.8, 6.32], [11.32, 0.31, 4.35], [5.13, 11.7, 4.87], [6.76, 3.46, 9.79], [0.13, 10.52, 7.52], [1.31, 6.23, 11.57], [5.17, 8.08, 2.65], [12.31, 2.04, 10.63]]}}, "density": {"method": "It's an input.", "g_per_cm3": 1.8}, "pressure": {"method": "The static pressure at that density, in r²SCAN+rVV10 by our DFT code.", "known_error": "It was within 1.5 GPa of VASP's in 19 films. It depends on the quench, and isn't a prediction of a deposited film's stress.", "gpa": 0.5}, "thermal_conductivity": {"method": "Calculated by the harmonic theory of Allen and Feldman, in r²SCAN+rVV10 without spin, by our plane-wave PAW DFT code. That relaxed the cell's atoms again at its volume, to 0.003 eV/Å, and found its force constants by perturbation theory, at 500 eV and the k-point (¼, ¼, ¼). They were interpolated to 4×4×4 wavevectors. The long-ranged forces of the Born charges are left out in this cell, where the filled and empty levels at that k-point, which may be a defect's, lie within 0.5 eV, and the levels there are smeared by 0.05 eV. A mode's diffusivity sums its couplings to the others by the heat flux, and we gave that sum's delta function a Gaussian's standard deviation of 1.1 meV, which is four spacings of the lower half of the modes. The modes have Bose–Einstein statistics, and the structure is frozen at every temperature. Anharmonicity, the long free paths of sound waves, any electrons' heat and a film's interfaces are left out.", "known_error": "It failed its check, and can read far too low. For 17 films of silicon nitride, silicon and carbon at room temperature, it gave a median 0.7 of the measured value, and 0.4 to 1.0 for eight in ten. It told them apart no better than one constant does. Hydrogenated silicon came out at a third of the measured value, and a bulk diamond-like carbon at under a tenth. Three carbon films read 0.8 to 1.5 at room temperature, and 0.4 to 0.9 at 100 K.", "at_300_k_w_per_m_k": 0.379, "along_x_y_and_z_at_300_k_w_per_m_k": [0.315, 0.403, 0.418], "by_temperature_w_per_m_k": {"100 K": 0.239, "150 K": 0.3, "200 K": 0.338, "250 K": 0.363, "300 K": 0.379, "400 K": 0.398, "500 K": 0.409, "600 K": 0.416}}, "notes_on_the_results": {"caution": ["Some or all of this glass's cells have partly unmixed, into domains about as wide as a cell. So the values can depend on the cell's size, and needn't be a uniform glass's."]}, "run_times": ["r²SCAN+rVV10 relaxation, perturbation theory and Allen–Feldman sums in our DFT code (140 atoms): 2,202 s on 16 vCPUs (AMD EPYC)."]}